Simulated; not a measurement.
{"formula": "Rb3TlI4", "space_group": "I4/mmm", "property": "band gap", "method": {"name": "HSE06, without phonons or spin–orbit coupling, but for the values that name the coupling", "program": "dft", "known_error": "In our tests on ten halides of Tl or Pb, HSE06 without spin–orbit coupling missed the measured gap by 0.3 eV on average, either way."}, "notes": ["The change that spin–orbit coupling makes to the gap is from HSE06 made self-consistent with it.", "In our tests on five halides of Tl or Pb, HSE06's gap with the coupling was 0.4 to 1.0 eV narrower than the measured one.", "Coordinates of k are in the reciprocal axes of the conventional cell."], "structure": {"cell": {"a": 7.21, "c": 14.431}, "sites": [["Rb", "2a", 0, 0, 0], ["Rb", "4d", 0, 0.5, 0.25], ["Tl", "2b", 0, 0, 0.5], ["I", "4c", 0, 0.5, 0], ["I", "4e", 0, 0, 0.256]], "relaxed_in": "r²SCAN+rVV10", "starting_structure": "a calculated one from the Alexandria database"}, "values": {"band_gap_eV": 3.81, "gap_type": "indirect, but nearly direct", "valence_top_at": "zone-boundary point k = (0.5, 0.5, 0.5)", "conduction_bottom_at": "zone-boundary point k = (0.5, 0.5, 0)", "least_direct_gap_eV": 3.82, "least_direct_gap_at": "zone-boundary point k = (0.5, 0.5, 0)", "band_gap_with_spin_orbit_eV": 3.21, "gap_type_with_spin_orbit": "direct, or nearly so", "least_direct_gap_with_spin_orbit_eV": 3.21}, "ground_state": {"method": "r²SCAN+rVV10", "program": "dft", "energy_above_hull_meV_per_atom": 9, "band_gap_eV": 3.44, "band_gap_with_spin_orbit_eV": 2.83, "magnetic_order": "none"}, "notes_on_the_results": {"notes": ["At their nearest, the two edges' k-points lie 0.22 Å⁻¹ apart."]}, "run_times": {"this_property": ["HSE06 single point with band energies, 2 runs (8 atoms, 16 k-points): 8 s (bands at 2 k-points) and 9 s (bands at 1 k-point) on 16 vCPUs (AMD EPYC).", "HSE06+SOC single point with band energies (8 atoms, 16 k-points, bands at 1 k-point): 73 s on 16 vCPUs (Intel Xeon).", "Together these used 24 vCPU-minutes."]}}